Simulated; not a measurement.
{"series": "Ions by the loss of NCO from MMe2(NCO), in the gas", "what_changes": "the central atom, M", "about": "These values are gathered from the members' own records, and the series may have further members that aren't given here. A pair of members is compared in the methods that have both. The methods disagree on it if two put it in opposite orders, each by more than any stated margin, and it's otherwise too close to tell if one is within that margin. Signs are counted likewise. A percentage is null where the mean size is within the margin. Agreement between methods doesn't show that they're right.", "quantities": [{"quantity": "the threshold at 0 K of dissociative attachment, with the electron on what is lost, in eV", "methods_and_checks": ["A threshold is the least energy that an electron has to bring for the parts at rest, with no barrier or resonance calculated, and a negative one means that the step gives out energy. Single points in PySCF, in a triple-zeta basis with diffuse functions (quadruple zeta for CCSD(T)), on ωB97X-D3(BJ) structures, with a shared spin–orbit shift and, unless the value is vertical, zero-point energy. A member may never have been made. Each ion has the lowest form that any start reached. Other isomers weren't searched for, and may lie lower. Thresholds of attachment aren't checked against measurements."], "members": [{"member": "e⁻ + BMe2(NCO) → BMe2 + NCO⁻", "ωB97M-V": 2.41, "PBE0-D3(BJ)": 2.38, "r²SCAN-D4": 2.28, "B2GP-PLYP-D3(BJ)": 2.34, "CCSD(T)": 2.28}, {"member": "e⁻ + AlMe2(NCO) → AlMe2 + NCO⁻", "ωB97M-V": 2.04, "PBE0-D3(BJ)": 1.91, "r²SCAN-D4": 1.93, "B2GP-PLYP-D3(BJ)": 1.97, "CCSD(T)": 1.92}, {"member": "e⁻ + GaMe2(NCO) → GaMe2 + NCO⁻", "ωB97M-V": 1.18, "PBE0-D3(BJ)": 1.21, "r²SCAN-D4": 1.2, "B2GP-PLYP-D3(BJ)": 1.24, "CCSD(T)": 1.2}, {"member": "e⁻ + InMe2(NCO) → InMe2 + NCO⁻", "ωB97M-V": 0.7, "PBE0-D3(BJ)": 0.7, "r²SCAN-D4": 0.67, "B2GP-PLYP-D3(BJ)": 0.71, "CCSD(T)": 0.66}, {"member": "e⁻ + SiMe2(NCO) → SiMe2 + NCO⁻", "ωB97M-V": 0.46, "PBE0-D3(BJ)": 0.84, "r²SCAN-D4": 0.95, "B2GP-PLYP-D3(BJ)": 0.66, "CCSD(T)": 0.47}, {"member": "e⁻ + PMe2(NCO) → PMe2 + NCO⁻", "ωB97M-V": 0.43, "PBE0-D3(BJ)": 0.42, "r²SCAN-D4": 0.35, "B2GP-PLYP-D3(BJ)": 0.36, "CCSD(T)": 0.31}, {"member": "e⁻ + AsMe2(NCO) → AsMe2 + NCO⁻", "ωB97M-V": 0.0, "PBE0-D3(BJ)": 0.07, "r²SCAN-D4": 0.02, "B2GP-PLYP-D3(BJ)": 0.02, "CCSD(T)": -0.04}, {"member": "e⁻ + SbMe2(NCO) → SbMe2 + NCO⁻", "ωB97M-V": 0.01, "PBE0-D3(BJ)": 0.08, "r²SCAN-D4": 0.05, "B2GP-PLYP-D3(BJ)": 0.04, "CCSD(T)": -0.02}], "agreement": {"margin": 0.05, "all methods": {"on_each_member's_sign": {"agree": 6, "disagree": 0, "too_close_to_tell": 2}, "on_each_pair's_order": {"agree": 25, "disagree": 1, "too_close_to_tell": 2}}, "PBE0-D3(BJ) against ωB97M-V": {"on_each_member's_sign": {"agree": 6, "disagree": 0, "too_close_to_tell": 2}, "on_each_pair's_order": {"agree": 25, "disagree": 1, "too_close_to_tell": 2}, "mean_difference": 0.0475, "mean_absolute_difference_as_percent_of_the_mean_size": 10.0, "mean_absolute_difference_in_changes_between_members_as_percent_of_their_mean_size": 14.7}, "r²SCAN-D4 against ωB97M-V": {"on_each_member's_sign": {"agree": 6, "disagree": 0, "too_close_to_tell": 2}, "on_each_pair's_order": {"agree": 25, "disagree": 1, "too_close_to_tell": 2}, "mean_difference": 0.0275, "mean_absolute_difference_as_percent_of_the_mean_size": 12.7, "mean_absolute_difference_in_changes_between_members_as_percent_of_their_mean_size": 18.4}, "B2GP-PLYP-D3(BJ) against ωB97M-V": {"on_each_member's_sign": {"agree": 6, "disagree": 0, "too_close_to_tell": 2}, "on_each_pair's_order": {"agree": 25, "disagree": 0, "too_close_to_tell": 3}, "mean_difference": 0.0137, "mean_absolute_difference_as_percent_of_the_mean_size": 7.3, "mean_absolute_difference_in_changes_between_members_as_percent_of_their_mean_size": 9.7}, "CCSD(T) against ωB97M-V": {"on_each_member's_sign": {"agree": 6, "disagree": 0, "too_close_to_tell": 2}, "on_each_pair's_order": {"agree": 26, "disagree": 0, "too_close_to_tell": 2}, "mean_difference": -0.0563, "mean_absolute_difference_as_percent_of_the_mean_size": 7.1, "mean_absolute_difference_in_changes_between_members_as_percent_of_their_mean_size": 6.7}}}, {"quantity": "the threshold at 0 K of dissociative ionisation, in eV", "methods_and_checks": ["A threshold is the least energy that an electron has to bring for the parts at rest, with no barrier or resonance calculated, and a negative one means that the step gives out energy. Single points in PySCF, in a triple-zeta basis with diffuse functions (quadruple zeta for CCSD(T)), on ωB97X-D3(BJ) structures, with a shared spin–orbit shift and, unless the value is vertical, zero-point energy. A member may never have been made. Each ion has the lowest form that any start reached. Other isomers weren't searched for, and may lie lower. The check that follows covers only the members that are marked as within it. On 16 measured thresholds of dissociative ionisation (of halomethanes, three hydrides and three carbonyls), ωB97M-V is off by a mean of 0.25 eV (2.1%), which passes the limit of 3% that was set beforehand, as do its trends."], "members": [{"member": "e⁻ + BMe2(NCO) → BMe2⁺ + NCO + 2 e⁻", "ωB97M-V": 11.76, "PBE0-D3(BJ)": 11.86, "r²SCAN-D4": 11.74, "B2GP-PLYP-D3(BJ)": 11.93, "CCSD(T)": 11.93}, {"member": "e⁻ + AlMe2(NCO) → AlMe2⁺ + NCO + 2 e⁻", "ωB97M-V": 11.52, "PBE0-D3(BJ)": 11.52, "r²SCAN-D4": 11.54, "B2GP-PLYP-D3(BJ)": 11.67, "CCSD(T)": 11.67}, {"member": "e⁻ + GaMe2(NCO) → GaMe2⁺ + NCO + 2 e⁻", "ωB97M-V": 10.55, "PBE0-D3(BJ)": 10.53, "r²SCAN-D4": 10.55, "B2GP-PLYP-D3(BJ)": 10.71, "CCSD(T)": 10.74}, {"member": "e⁻ + InMe2(NCO) → InMe2⁺ + NCO + 2 e⁻", "ωB97M-V": 9.99, "PBE0-D3(BJ)": 9.92, "r²SCAN-D4": 9.92, "B2GP-PLYP-D3(BJ)": 10.09, "CCSD(T)": 10.1}, {"member": "e⁻ + SiMe2(NCO) → SiMe2⁺ + NCO + 2 e⁻", "ωB97M-V": 11.69, "PBE0-D3(BJ)": 11.82, "r²SCAN-D4": 11.78, "B2GP-PLYP-D3(BJ)": 11.9, "CCSD(T)": 11.9}, {"member": "e⁻ + PMe2(NCO) → PMe2⁺ + NCO + 2 e⁻", "ωB97M-V": 11.67, "PBE0-D3(BJ)": 11.81, "r²SCAN-D4": 11.74, "B2GP-PLYP-D3(BJ)": 11.87, "CCSD(T)": 11.83}, {"member": "e⁻ + AsMe2(NCO) → AsMe2⁺ + NCO + 2 e⁻", "ωB97M-V": 11.25, "PBE0-D3(BJ)": 11.34, "r²SCAN-D4": 11.32, "B2GP-PLYP-D3(BJ)": 11.44, "CCSD(T)": 11.4}, {"member": "e⁻ + SbMe2(NCO) → SbMe2⁺ + NCO + 2 e⁻", "ωB97M-V": 10.96, "PBE0-D3(BJ)": 11.0, "r²SCAN-D4": 11.01, "B2GP-PLYP-D3(BJ)": 11.11, "CCSD(T)": 11.05}], "agreement": {"margin": 0.05, "all methods": {"on_each_member's_sign": {"agree": 8, "disagree": 0}, "on_each_pair's_order": {"agree": 25, "disagree": 0, "too_close_to_tell": 3}}, "PBE0-D3(BJ) against ωB97M-V": {"on_each_member's_sign": {"agree": 8, "disagree": 0}, "on_each_pair's_order": {"agree": 25, "disagree": 0, "too_close_to_tell": 3}, "mean_difference": 0.0512, "mean_absolute_difference_as_percent_of_the_mean_size": 0.7, "mean_absolute_difference_in_changes_between_members_as_percent_of_their_mean_size": 12.5}, "r²SCAN-D4 against ωB97M-V": {"on_each_member's_sign": {"agree": 8, "disagree": 0}, "on_each_pair's_order": {"agree": 25, "disagree": 0, "too_close_to_tell": 3}, "mean_difference": 0.0262, "mean_absolute_difference_as_percent_of_the_mean_size": 0.4, "mean_absolute_difference_in_changes_between_members_as_percent_of_their_mean_size": 8.8}, "B2GP-PLYP-D3(BJ) against ωB97M-V": {"on_each_member's_sign": {"agree": 8, "disagree": 0}, "on_each_pair's_order": {"agree": 26, "disagree": 0, "too_close_to_tell": 2}, "mean_difference": 0.166, "mean_absolute_difference_as_percent_of_the_mean_size": 1.5, "mean_absolute_difference_in_changes_between_members_as_percent_of_their_mean_size": 5.6}, "CCSD(T) against ωB97M-V": {"on_each_member's_sign": {"agree": 8, "disagree": 0}, "on_each_pair's_order": {"agree": 26, "disagree": 0, "too_close_to_tell": 2}, "mean_difference": 0.154, "mean_absolute_difference_as_percent_of_the_mean_size": 1.4, "mean_absolute_difference_in_changes_between_members_as_percent_of_their_mean_size": 6.4}}}, {"quantity": "the threshold at 0 K of dissociative attachment, with the electron on what remains, in eV", "methods_and_checks": ["A threshold is the least energy that an electron has to bring for the parts at rest, with no barrier or resonance calculated, and a negative one means that the step gives out energy. Single points in PySCF, in a triple-zeta basis with diffuse functions (quadruple zeta for CCSD(T)), on ωB97X-D3(BJ) structures, with a shared spin–orbit shift and, unless the value is vertical, zero-point energy. A member may never have been made. Each ion has the lowest form that any start reached. Other isomers weren't searched for, and may lie lower. Thresholds of attachment aren't checked against measurements."], "members": [{"member": "e⁻ + BMe2(NCO) → BMe2⁻ + NCO", "ωB97M-V": 5.84, "PBE0-D3(BJ)": 5.9, "r²SCAN-D4": 5.78, "B2GP-PLYP-D3(BJ)": 5.98, "CCSD(T)": 5.7}, {"member": "e⁻ + AlMe2(NCO) → AlMe2⁻ + NCO", "ωB97M-V": 4.6, "PBE0-D3(BJ)": 4.55, "r²SCAN-D4": 4.56, "B2GP-PLYP-D3(BJ)": 4.76, "CCSD(T)": 4.52}, {"member": "e⁻ + GaMe2(NCO) → GaMe2⁻ + NCO", "ωB97M-V": 3.69, "PBE0-D3(BJ)": 3.74, "r²SCAN-D4": 3.66, "B2GP-PLYP-D3(BJ)": 3.9, "CCSD(T)": 3.73}, {"member": "e⁻ + InMe2(NCO) → InMe2⁻ + NCO", "ωB97M-V": 2.95, "PBE0-D3(BJ)": 2.95, "r²SCAN-D4": 2.85, "B2GP-PLYP-D3(BJ)": 3.07, "CCSD(T)": 2.92}, {"member": "e⁻ + SiMe2(NCO) → SiMe2⁻ + NCO", "ωB97M-V": 3.62, "PBE0-D3(BJ)": 3.7, "r²SCAN-D4": 3.64, "B2GP-PLYP-D3(BJ)": 3.85, "CCSD(T)": 3.6}, {"member": "e⁻ + PMe2(NCO) → PMe2⁻ + NCO", "ωB97M-V": 3.31, "PBE0-D3(BJ)": 3.36, "r²SCAN-D4": 3.24, "B2GP-PLYP-D3(BJ)": 3.44, "CCSD(T)": 3.26}, {"member": "e⁻ + AsMe2(NCO) → AsMe2⁻ + NCO", "ωB97M-V": 2.84, "PBE0-D3(BJ)": 2.91, "r²SCAN-D4": 2.8, "B2GP-PLYP-D3(BJ)": 3.01, "CCSD(T)": 2.83}, {"member": "e⁻ + SbMe2(NCO) → SbMe2⁻ + NCO", "ωB97M-V": 2.65, "PBE0-D3(BJ)": 2.71, "r²SCAN-D4": 2.64, "B2GP-PLYP-D3(BJ)": 2.84, "CCSD(T)": 2.67}], "agreement": {"margin": 0.05, "all methods": {"on_each_member's_sign": {"agree": 8, "disagree": 0}, "on_each_pair's_order": {"agree": 26, "disagree": 0, "too_close_to_tell": 2}}, "PBE0-D3(BJ) against ωB97M-V": {"on_each_member's_sign": {"agree": 8, "disagree": 0}, "on_each_pair's_order": {"agree": 26, "disagree": 0, "too_close_to_tell": 2}, "mean_difference": 0.04, "mean_absolute_difference_as_percent_of_the_mean_size": 1.4, "mean_absolute_difference_in_changes_between_members_as_percent_of_their_mean_size": 3.9}, "r²SCAN-D4 against ωB97M-V": {"on_each_member's_sign": {"agree": 8, "disagree": 0}, "on_each_pair's_order": {"agree": 26, "disagree": 0, "too_close_to_tell": 2}, "mean_difference": -0.0412, "mean_absolute_difference_as_percent_of_the_mean_size": 1.3, "mean_absolute_difference_in_changes_between_members_as_percent_of_their_mean_size": 3.7}, "B2GP-PLYP-D3(BJ) against ωB97M-V": {"on_each_member's_sign": {"agree": 8, "disagree": 0}, "on_each_pair's_order": {"agree": 27, "disagree": 0, "too_close_to_tell": 1}, "mean_difference": 0.169, "mean_absolute_difference_as_percent_of_the_mean_size": 4.6, "mean_absolute_difference_in_changes_between_members_as_percent_of_their_mean_size": 4.0}, "CCSD(T) against ωB97M-V": {"on_each_member's_sign": {"agree": 8, "disagree": 0}, "on_each_pair's_order": {"agree": 28, "disagree": 0}, "mean_difference": -0.0338, "mean_absolute_difference_as_percent_of_the_mean_size": 1.3, "mean_absolute_difference_in_changes_between_members_as_percent_of_their_mean_size": 5.6}}}]}